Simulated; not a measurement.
{"formula": "Pr2MgIrO6", "space_group": "P2_1/c", "property": "refractive index and optical absorption", "method": {"name": "r²SCAN by independent particles, moved to HSE06's gap, without excitons, local fields, phonons or spin–orbit coupling", "program": "our DFT code", "known_error": "We have no test on magnets or with 4f electrons held in the core, and in our tests on 54 other crystals with direct gaps over 1.2 eV, it missed the refractive index measured below the gap by 3% on average."}, "notes": ["Spin–orbit coupling, which is left out, may change the gap and this spectrum.", "Spin–orbit coupling, which is left out, may lower the onsets.", "The onsets share the error of HSE06's gap. In our one test on a magnet of a 4d or 5d metal HSE06's gap was about 2 eV wider than the measured one, and in 44 magnetic insulators of 3d metals it missed by 0.7 eV on average.", "Coordinates of k are in the reciprocal axes of the conventional cell.", "The remaining notes are on the crystal's structure and ground state.", "Pr is calculated as trivalent, with its 4f electrons held in the core, so their moment and levels are left out. Its PAW file is pslibrary's, regenerated with an added f projector that was set by agreement with VASP.", "Pr's filled 4f level can really lie above the anions' bands, and narrow the gap greatly.", "r²SCAN can choose the wrong magnetic order, or give one to a crystal that really has none."], "caution": "Some of these results are doubtful; see the notes after them.", "structure": {"cell": {"a": 5.521, "b": 5.704, "c": 9.592, "beta": 125.47}, "sites": [["Pr", "4e", 0.2641, 0.0548, 0.7485], ["Mg", "2a", 0, 0, 0], ["Ir", "2d", 0.5, 0, 0.5], ["O", "4e", 0.1654, 0.0213, 0.2529], ["O", "4e", 0.253, 0.7084, 0.0489], ["O", "4e", 0.3468, 0.2124, 0.0459]], "relaxed_in": "r²SCAN", "starting_structure": "a calculated one from the Materials Project"}, "values": {"refractive_index_at_long_wavelengths": 2.5, "electronic_permittivity": 6.24, "refractive_index_at_589_nm": 0.77, "refractive_index_at_589_nm_by_polarisation": {"at 20° from c": 0.49, "along b": 0.73, "at 16° from a": 1.26}, "birefringence_at_long_wavelengths": 0.231, "birefringence_at_589_nm": 0.775, "abbe_number": null, "onset_of_direct_absorption_at_1_per_μm_eV": 1.42, "onset_above_band_gap_eV": 0.02, "onset_of_direct_absorption_at_10_per_μm_eV": 1.58, "direct_absorption_at_589_nm_per_μm": 16, "efficiency_of_an_ideal_solar_cell_0.5_μm_thick_by_direct_absorption_percent": 23.3}, "ground_state": {"method": "r²SCAN", "program": "our DFT code", "energy_above_hull_meV_per_atom": 0, "magnetic_order_without_4f_moments": "ferromagnetic", "kind_of_order_is_decided_in_this_method": false}, "notes_on_the_results": {"notes": ["Every transition is moved up by 1.27 eV, which makes the least direct gap 1.42 eV, as in HSE06. The band gap in HSE06 is 1.40 eV, and without phonons nothing is absorbed between the two.", "The transition across r²SCAN's least direct gap, at a point near k = (0.5, 0.44, −1), is weak: its Kane energy 2|p|²/m is 0.04 eV, as a mean over polarisations. Several states lie at each end, and the Kane energy is summed over those at one end. No transition at that point up to 3.0 eV higher has a mean Kane energy of 1 eV.", "Some polarisation reaches 1 per μm at 1.42 eV, and at 1.51 eV all of them do, a spread of 0.09 eV. The first polarisation lies nearly perpendicular to the ab plane and the last at 3° from a, 88° apart.", "Up to 8 eV, the mean ε₂, smoothed, has peaks of 9.9 at 1.8 eV, 2.0 at 3.9 eV and 5.6 at 7.5 eV.", "Light of 589 nm lies above the direct gap, so the index there is the real part of a complex one, which we haven't tested and which can change fast with the wavelength. The mean index doesn't rise from 656 nm to 486, where it is 2.05 and 1.88, so it has no Abbe number.", "Sunlight (AM1.5G) offers 32.8 mA/cm² above the band gap of 1.40 eV, of which a film 500 nm thick on a mirror, with no reflection at its front, absorbs 23.1. With only the radiative loss of a perfect absorber with that gap, a film's efficiency would be 23.3%. That is as uncertain as the absorption near the edge.", "The shift exceeds the gap that it corrects, so the strength of the absorption near the edge is uncertain. Where that absorption is strong, the index is uncertain too, even at long wavelengths. In a magnet one shift for all transitions is crude, and those within an ion's own shell, which colour many such crystals, are missing. If p, d or f levels of Ir form a band edge, spin–orbit coupling mixes them, which can brighten a weak or forbidden transition, though not one that parity forbids, and can shrink the spread between polarisations. The 4f electrons of Pr are held in the core, so every transition from or to them is missing, and the real crystal can absorb light below these onsets.", "HSE06 can hold up moments and open a false gap in a compound of a 4d or 5d metal that is really a metal, as many ruthenates and molybdates are.", "The remaining notes are on the crystal's structure and ground state.", "The magnetic order is undecided, since the lowest states are too close to rank with confidence.", "The gap depends on the order: in r²SCAN and on the same k-points, another state, with opposed spins and no net moment, has a gap that is 0.17 eV wider.", "Without a U, the gap in r²SCAN of a compound with moments on an open d shell can be several times too narrow.", "The ground state leaves out spin–orbit coupling, which is strong on Ir, and can change or remove the moments, and with them the order and any gap.", "A further run with spin–orbit coupling ended with markedly other moments than the ground state's, which may or may not be the coupling's doing."]}, "run_times": {"this_property": ["Our DFT code, HSE06 single point with band energies (20 atoms, 36 k-points, bands at 12 k-points, spin-polarised): 11 min on 16 vCPUs (AMD EPYC).", "Our DFT code, r²SCAN single point with independent-particle optics, 2 runs (20 atoms, 160 k-points, spin-polarised): 56 s (1 k-point for the optics, 54 empty bands) and 10 min (86 empty bands) on 16 vCPUs (AMD EPYC).", "Together these used 5.9 vCPU-hours."]}}